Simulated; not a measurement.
{"formula": "Ag8Cr3O12I2", "space_group": "P6_3/m", "property": "refractive index and optical absorption", "method": {"name": "r²SCAN by independent particles, moved to HSE06's gap, without excitons, local fields, phonons or spin–orbit coupling", "program": "dft", "known_error": "In our tests on 54 crystals with direct gaps over 1.2 eV, it missed the refractive index measured below the gap by 3% on average, while Abbe numbers were about a quarter too high, and absorption near the edge was often only half the measured."}, "notes": ["If p, d or f levels of I form a band edge, spin–orbit coupling mixes them, which can brighten a weak or forbidden transition, though not one that parity forbids, and can shrink the spread between polarisations.", "The chromate ion also absorbs light below this gap, by an excitation within the ion, so the gap is no edge of absorption. The onsets and the Abbe number are then too high, and the index too low.", "The onsets share the error of HSE06's gap. We have no test on chromates, and in our tests on 35 oxides of other early transition metals with wide gaps, HSE06 lay 1.0 eV above the measured edge of absorption on average.", "The remaining notes are on the crystal's structure and ground state.", "The gap in r²SCAN is typically 20 to 30% too narrow, by our tests."], "structure": {"cell": {"a": 9.418, "c": 10.203}, "sites": [["Ag", "2b", 0, 0, 0], ["Ag", "2c", "1/3", "2/3", 0.25], ["Ag", "12i", -0.0035, 0.3691, 0.5741], ["Cr", "6h", 0.0022, 0.2815, 0.25], ["I", "4f", "1/3", "2/3", 0.5247], ["O", "6h", 0.0402, 0.4742, 0.25], ["O", "6h", 0.3484, 0.1949, 0.25], ["O", "12i", 0.083, 0.253, 0.1146]], "relaxed_in": "r²SCAN", "starting_structure": "a calculated one from the Materials Project"}, "values": {"refractive_index_at_long_wavelengths": 2.48, "electronic_permittivity": 6.17, "refractive_index_at_589_nm": 2.74, "refractive_index_at_589_nm_by_polarisation": {"across c": 2.77, "along c": 2.7}, "birefringence_at_long_wavelengths": 0.053, "birefringence_at_589_nm": 0.065, "abbe_number": null, "onset_of_direct_absorption_at_1_per_μm_eV": 2.61, "onset_above_band_gap_eV": 0.12, "onset_of_direct_absorption_at_10_per_μm_eV": 2.82, "direct_absorption_at_589_nm_per_μm": 0, "efficiency_of_an_ideal_solar_cell_0.5_μm_thick_by_direct_absorption_percent": 10.5}, "ground_state": {"method": "r²SCAN", "program": "dft", "energy_above_hull_meV_per_atom": 0, "magnetic_order": "none"}, "notes_on_the_results": {"notes": ["Every transition is moved up by 0.90 eV, which makes the least direct gap 2.48 eV, as in HSE06. That is also its band gap.", "The transition across r²SCAN's least direct gap, at M, is forbidden or nearly so: its Kane energy 2|p|²/m is under 0.01 eV. The first transition at that point whose mean Kane energy is 1 eV or more lies 1.61 eV higher.", "Some polarisation reaches 1 per μm at 2.59 eV, and at 2.68 eV all of them do, a spread of 0.09 eV. By axis, it is first reached at 2.59 eV across c and 2.68 eV along c.", "Up to 9 eV, the mean ε₂, smoothed by 0.1 eV, has peaks of 6.5 at 3.2 eV, 5.4 at 4.2 eV and 7.0 at 5.7 eV.", "The mean index rises by 0.3835 from 656 to 486 nm, for an Abbe number of 4.6, which doesn't count, since the crystal absorbs at or near those wavelengths.", "Sunlight (AM1.5G) offers 6.4 mA/cm² above the band gap of 2.48 eV, of which a film 500 nm thick on a mirror, with no reflection at its front, absorbs 5.2. With only the radiative loss of a perfect absorber with that gap, a film's efficiency would be 10.5%."]}, "run_times": {"this_property": ["HSE06 single point with band energies (50 atoms, 2×2×2 k-mesh, bands at 2 k-points): 46 s on 32 vCPUs (Intel Xeon).", "r²SCAN single point with independent-particle optics (50 atoms, 3×3×3 k-mesh, 491 bands, k·p interpolation between the k-points): 2.6 min on 16 vCPUs (Intel Xeon).", "r²SCAN single point with independent-particle optics (50 atoms, 3×3×3 k-mesh, 1 k-point for the optics, 103 empty bands): 52 s on 16 vCPUs (Intel Xeon).", "Together these used 80 vCPU-minutes."]}}